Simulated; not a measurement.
{"formula": "CoZnGa4", "space_group": "Ibam", "property": "optical response and colour of a metal", "method": {"name": "r²SCAN", "program": "dft", "known_error": "In our tests on 21 metals, its reflectance near 633 nm missed the measured one by 4 percentage points in the median, but by 19 to 28 in copper, TiN and AuAl₂, and in an earlier test by 38 in VN."}, "notes": ["The spectrum is that of independent particles, without local fields or spin–orbit coupling. The free electrons' damping isn't calculated, but taken as 0.1 eV. The transitions between bands are smeared by 0.1 eV, and their lifetimes, which would smooth peaks and dips, are left out.", "A reflectance is a flat surface's at normal incidence, and the colour is that of its mirror reflection in daylight. They and ε are means over polarisations. The film is free-standing and has that mean ε, and the sunlight is AM1.5G. The sphere is far smaller than the wavelength, and a value for a range is a mean over photon energy. The dip is the lowest clear local minimum from 390 to 750 nm, and its place is only rough.", "The lowest plasmon is taken as the first energy at which ε₁ rises through zero with an ε₂ under 2, or under 5 if that zero is sharp. The strongest peak of energy loss can lie far higher. Over 8 eV ε₁ often grazes zero, so the plasmon can be many eV wide, and another zero could have counted. Its energy hasn't been tested against measurement.", "The remaining notes are on the crystal's structure and ground state.", "r²SCAN puts the magnetic metals Cr, Fe and Co too low in energy beside many of their compounds, so one that has been made can seem unstable, most of all where that element is among its competing phases."], "structure": {"cell": {"a": 8.062, "b": 9.714, "c": 5.087}, "sites": [["Co", "4a", 0, 0, 0.25], ["Zn", "4b", 0.5, 0, 0.25], ["Ga", "8j", 0.1066, 0.1883, 0], ["Ga", "8j", 0.2367, 0.9115, 0]], "relaxed_in": "r²SCAN", "starting_structure": "a calculated one from the Alexandria database"}, "values": {"unscreened_plasma_energy_of_free_electrons_eV": 3.62, "least_unscreened_plasma_energy_over_polarisations_eV": 3.27, "polarisation_of_plasmon_and_onset": "along a", "lowest_plasmon_eV": 14.26, "interband_onset_eV": null, "reflectance_percent": {"450 nm": 56, "550 nm": 54, "633 nm": 58, "650 nm": 59}, "permittivity_at_633_nm": {"ε1": 0.14, "ε2": 26}, "dip_in_reflectance": {"wavelength_nm": 420, "reflectance_percent": 54}, "interband_ε2": {"0.5 eV": 41, "0.75 eV": 47, "1 eV": 46, "1.25 eV": 36, "1.5 eV": 36, "2 eV": 25, "3 eV": 21, "5 eV": 7.4}, "colour_CIELAB": {"L*": 80, "a*": 2, "b*": 0, "C*": 2}, "sunlight_absorbed_by_an_opaque_piece_percent": 40, "daylight_through_a_10_nm_film_percent": 18, "width_of_hyperbolic_range_eV": 0.0, "absorption_of_a_small_sphere_in_water_um2_per_um3": {"400 to 700 nm": 11, "700 to 1350 nm": 3.7}, "mean_interband_ε2_from_800_to_2500_nm": 42}, "ground_state": {"method": "r²SCAN", "program": "dft", "energy_above_hull_meV_per_atom": 80, "magnetic_order": "none"}, "notes_on_the_results": {"notes": ["The free electrons' plasma energy is 3.62 eV (3.9 along a, 3.3 along b and 3.6 along c). The plasmon is given for light polarised along a, where the crystal conducts best. That polarisation's ε₁ first rises through zero at 0.50 eV, but with an ε₂ of 54 that is too damped to count as a plasmon. The lowest zero that is sharp, or has little loss, is the plasmon at 14.26 eV.", "Up to 8 eV, the mean ε₂ of the transitions between bands has a local peak of 49 at 0.9 eV. For light polarised along a, the ε₂ of the transitions between bands is already over 1 at 0.3 eV, the lowest energy that is looked at, so no onset is given. A clear window, in which it stays under 1 just above the plasmon, is looked for only where the plasmon lies under 5 eV.", "At 633 nm, by axis, ε is −4.1 + 23i along a, −4.9 + 29i along b and 9.4 + 25i along c. Depending on the polarisation, it reflects 59% along a, 63% along b and 53% along c, a contrast of 10 points.", "The absorption of a small sphere of it in water has no strong, clear peak between 0.5 and 5 eV, but rises to 58 μm² per μm³ by 5 eV. The sphere's plasmon needs ε₁ near −3.5 and a small ε₂.", "From 1.38 eV to 2.82 eV, ε₁ is negative for one polarisation and positive for another, and that is the widest of several such stretches. But to count as hyperbolic it has to be larger in size than ε₂ in both, and no such range is 0.05 eV wide. Within that stretch it comes nearest at 2.53 eV, where ε is 0.74 + 22i along a, −6.7 + 22i along b and 8.2 + 26i along c."]}, "run_times": {"this_property": ["r²SCAN single point with independent-particle optics (12 atoms, 288 k-points, 144-point k-mesh for the optics, 153 bands, k·p interpolation between the k-points): 2.0 min on 4 vCPUs (AMD EPYC)."]}}